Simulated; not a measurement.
{"formula": "C10H10Br2O2", "space_group": "Cc", "property": "refractive index and optical absorption", "method": {"name": "r²SCAN+rVV10 by independent particles, moved to HSE06's gap, without excitons, local fields, phonons or spin–orbit coupling", "program": "dft", "known_error": "In our tests on three crystals of molecules or rare-gas atoms the refractive index was 6 to 9% too high, partly because their relaxed cells are denser than the measured ones."}, "notes": ["Local fields, which are strong in a molecule or a molecular ion, would lower the index most along its bonds, and can halve the birefringence, though they hardly changed a carbonate's.", "The onsets rest on HSE06's gap, which is too narrow in such crystals, and leave out excitons, which lower a real edge and so take back much of that error, or reverse it. In our two tests, that gap lay 0.3 and 0.4 eV above the measured edge of absorption.", "Coordinates of k are in the reciprocal axes of the conventional cell."], "caution": "The crystal's structure or ground state is in some doubt; see the notes after the results.", "values": {"refractive_index_at_long_wavelengths": 1.85, "electronic_permittivity": 3.41, "refractive_index_at_589_nm": 1.94, "refractive_index_at_589_nm_by_polarisation": {"at 44° from a": 1.62, "along b": 1.85, "at 31° from c": 2.3}, "birefringence_at_long_wavelengths": 0.537, "birefringence_at_589_nm": 0.68, "abbe_number": null, "onset_of_direct_absorption_at_1_per_μm_eV": 2.72, "onset_above_band_gap_eV": 0.04, "onset_of_direct_absorption_at_10_per_μm_eV": 3.27, "direct_absorption_at_589_nm_per_μm": 0, "efficiency_of_an_ideal_solar_cell_0.5_μm_thick_by_direct_absorption_percent": 8.0}, "structure": {"cell": {"a": 5.243, "b": 17.959, "c": 11.237, "beta": 102.6}, "sites": [["C", "4a", 0, 0.0201, 0], ["C", "4a", 0.0523, 0.2687, 0.4535], ["C", "4a", 0.0431, 0.0981, 0.3897], ["C", "4a", 0.0551, 0.0999, 0.0293], ["C", "4a", 0.0971, 0.0185, 0.4173], ["C", "4a", 0.172, 0.272, 0.7887], ["C", "4a", 0.2791, 0.3993, 0.042], ["C", "4a", 0.3086, 0.2808, 0.9232], ["C", "4a", 0.3236, 0.4802, 0.0663], ["C", "4a", 0.3683, 0.3611, 0.9562], ["H", "4a", 0.0235, 0.1327, 0.9454], ["H", "4a", -0.0019, 0.3069, 0.7643], ["H", "4a", 0.1509, 0.2638, 0.549], ["H", "4a", 0.1126, 0.2139, 0.7716], ["H", "4a", 0.1898, 0.2542, 0.3972], ["H", "4a", 0.1739, 0.262, 0.9787], ["H", "4a", 0.2599, 0.1066, 0.0762], ["H", "4a", 0.3064, 0.2865, 0.7309], ["H", "4a", 0.4326, 0.3796, 0.5886], ["H", "4a", 0.4941, 0.1732, 0.9359], ["O", "4a", 0.1433, 0.1305, 0.3163], ["O", "4a", 0.2162, 0.4865, 0.6361], ["Br", "4a", 0.0743, 0.3539, 0.1415], ["Br", "4a", 0.3183, 0.0262, 0.8264]], "relaxed_in": "r²SCAN+rVV10", "starting_structure": "a measured one from the Crystallography Open Database"}, "ground_state": {"method": "r²SCAN+rVV10", "program": "dft", "energy_above_hull_meV_per_atom": 245, "magnetic_order": "none"}, "notes_on_the_results": {"notes": ["Every transition is moved up by 0.86 eV, which makes the least direct gap 2.68 eV, as in HSE06. That is also its band gap.", "The transition across r²SCAN+rVV10's least direct gap, at the zone-boundary point k = (0.5, 0.5, 0), is weak: its Kane energy 2|p|²/m is 0.03 eV, as a mean over polarisations. The first transition at that point whose mean Kane energy is 1 eV or more lies 0.67 eV higher.", "Some polarisation reaches 1 per μm at 2.68 eV, and at 2.84 eV all of them do, a spread of 0.16 eV. The first polarisation lies at 12° from c and the last along b, 90° apart.", "Up to 10 eV, the mean ε₂, smoothed by 0.1 eV, has 6 peaks, of which the lowest in energy and the most prominent are 2.9 at 3.4 eV, 1.8 at 5.0 eV, 2.7 at 6.7 eV and 1.5 at 7.7 eV.", "The mean index rises by 0.1159 from 656 to 486 nm, for an Abbe number of 8.1, which doesn't count, since the crystal absorbs at or near those wavelengths.", "Sunlight (AM1.5G) offers 4.2 mA/cm² above the band gap of 2.68 eV, of which a film 500 nm thick on a mirror, with no reflection at its front, absorbs 3.7. With only the radiative loss of a perfect absorber with that gap, a film's efficiency would be 8.0%.", "The remaining notes are on the crystal's structure and ground state.", "Its volume ends 9% smaller than in the measured structure from which it began. The calculation leaves out thermal and zero-point expansion.", "In our tests on crystals of molecules, so narrow a gap in r²SCAN+rVV10 was typically 25 to 40% narrower than HSE06's, which may itself be too narrow."]}, "run_times": {"this_property": ["HSE06 single point with band energies (48 atoms, 20 k-points, bands at 4 k-points): 46 s on 16 vCPUs (AMD EPYC).", "r²SCAN+rVV10 single point with independent-particle optics (48 atoms, 45 k-points, 198 bands, k·p interpolation between the k-points): 50 s on 16 vCPUs (Intel Xeon).", "r²SCAN+rVV10 single point with independent-particle optics (48 atoms, 45 k-points, 1 k-point for the optics, 64 empty bands): 37 s on 16 vCPUs (AMD EPYC).", "Together these used 35 vCPU-minutes."]}}